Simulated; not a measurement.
{"formula": "SrZrN2", "space_group": "R-3m", "property": "Seebeck coefficient against doping and temperature", "of": {"carriers": "electrons"}, "method": {"name": "Boltzmann equation at a constant relaxation time, on HSE06's bands with spin–orbit coupling, as our own script fitted them to its levels and r²SCAN's", "program": "The DFT code and BoltzTraP2 26.3.1", "known_error": "In our tests on 16 doped crystals with gaps under 1 eV in r²SCAN, it missed 66 measured coefficients by 20 μV/K in the median, and nine in ten by under 70."}, "notes": ["BoltzTraP2 interpolated the bands from 252 k-points that symmetry leaves distinct, and misses further points near the edges by about 1 meV.", "Each mass is that of one parabolic band with as many electrons and the same conductivity or Seebeck coefficient.", "The values without an axis are for grains of all orientations side by side.", "While one sign of carrier conducts, the coefficient depends on how the relaxation time changes with energy, and not on its length. The second set of values has scattering in proportion to the density of states, which in doped crystals missed measurements by more, nearly always falling short, and sometimes had the wrong sign.", "The highest power factor is sought among the dopings of 10¹⁷ to 10²¹ per cm³ that give the coefficient the carriers' own sign, and leave the Fermi level within 0.5 eV of the gap.", "Doping only moves the Fermi level in the static crystal's bands, which is crude at 10²¹ per cm³. Phonon drag and polarons are left out, and whether the crystal can be so doped or so heated isn't calculated."], "caution": "Some of these results are doubtful; see the notes after them.", "structure": {"cell": {"a": 3.373, "c": 17.751}, "sites": [["Sr", "3a", 0, 0, 0], ["Zr", "3b", 0, 0, 0.5], ["N", "6c", 0, 0, 0.2335]], "relaxed_in": "r²SCAN", "starting_structure": "a calculated one from the Materials Project"}, "values": {"net_doping_per_cm3": [1e+18, 1e+19, 1e+20, 1e+21], "seebeck_coefficient_microvolt_per_K": {"300 K": [-464, -270, -104, -26], "600 K": [-556, -358, -173, -51], "900 K": [-606, -412, -221, -76]}, "seebeck_coefficient_with_scattering_by_density_of_states_microvolt_per_K": {"300 K": [-414, -223, -71, -13], "600 K": [-505, -309, -130, -26], "900 K": [-555, -360, -173, -42]}, "seebeck_coefficient_by_axis_microvolt_per_K": {"a": {"300 K": [-464, -270, -104, -26], "600 K": [-556, -359, -174, -52], "900 K": [-605, -412, -222, -76]}, "c": {"300 K": [-464, -270, -103, -26], "600 K": [-555, -358, -173, -51], "900 K": [-607, -411, -221, -75]}}, "conductivity_over_relaxation_time_1e18_per_ohm_m_s": {"300 K": [0.092, 0.91, 8.8, 74], "600 K": [0.088, 0.88, 8.6, 74], "900 K": [0.085, 0.84, 8.3, 73]}, "conductivity_over_relaxation_time_by_axis_1e18_per_ohm_m_s": {"a": {"300 K": [0.09, 0.9, 8.7, 74], "600 K": [0.087, 0.86, 8.4, 73], "900 K": [0.084, 0.83, 8.2, 72]}, "c": {"300 K": [0.095, 0.95, 9.1, 76], "600 K": [0.091, 0.91, 8.8, 75], "900 K": [0.087, 0.87, 8.5, 74]}}, "undoped_seebeck_coefficient_microvolt_per_K": {"600 K": -364, "900 K": -286}, "undoped_seebeck_coefficient_with_scattering_by_density_of_states_microvolt_per_K": {"600 K": -378, "900 K": -365}, "undoped_seebeck_coefficient_by_axis_microvolt_per_K": {"a": {"600 K": -239, "900 K": -207}, "c": {"600 K": -676, "900 K": -474}}, "undoped_conductivity_over_relaxation_time_1e18_per_ohm_m_s": {"600 K": 0.0001, "900 K": 0.0082}, "undoped_conductivity_over_relaxation_time_by_axis_1e18_per_ohm_m_s": {"a": {"600 K": 0.00011, "900 K": 0.0087}, "c": {"600 K": 8.7e-05, "900 K": 0.0073}}, "undoped_carriers_of_each_sign_per_cm3": {"600 K": 770000000000000.0, "900 K": 6.6e+16}, "fermi_level_above_the_conduction_band_bottom_eV": {"300 K": [-0.07, -0.01, 0.09, 0.41], "600 K": [-0.21, -0.08, 0.06, 0.4], "900 K": [-0.36, -0.18, 0.03, 0.39]}, "conductivity_mass_in_electron_masses": {"300 K": [0.31, 0.31, 0.32, 0.38], "600 K": [0.32, 0.32, 0.33, 0.38], "900 K": [0.33, 0.33, 0.34, 0.39]}, "seebeck_mass_in_electron_masses": {"300 K": [0.8, 0.8, 0.81, 0.86], "600 K": [0.81, 0.81, 0.82, 0.86], "900 K": [0.82, 0.82, 0.83, 0.87]}, "highest_power_factor_over_relaxation_time_1e10_W_per_m_K2_s": {"300 K": 9.8, "600 K": 27, "900 K": 48}, "doping_at_that_power_factor_per_cm3": {"300 K": 6e+19, "600 K": 2e+20, "900 K": 3e+20}, "seebeck_coefficient_at_that_power_factor_microvolt_per_K": {"300 K": -134, "600 K": -134, "900 K": -136}, "gap_of_these_bands_eV": 1.15}, "ground_state": {"method": "r²SCAN", "program": "dft", "energy_above_hull_meV_per_atom": 0, "magnetic_order": "none"}, "notes_on_the_results": {"notes": ["The bands are r²SCAN's, corrected by a fit to HSE06's own levels at 64 k-points. Near the edges the fit misses a point that is left out of it by about 1 meV, on average.", "The bands have a gap of 1.15 eV, against a gap of 0.61 eV in r²SCAN with spin–orbit coupling.", "Within 0.3 eV of their bottom, the conduction bands have minima at the zone-boundary point k = (0, 0.5, 1) (3 valleys). Here k is in the reciprocal axes of the conventional cell. Valleys with a barrier of under 15 meV between them count as one.", "The undoped values hang on the gap, and the coefficient above all on the assumption that electrons and holes have the same relaxation time. At 600 and 900 K they hold only for a perfect crystal, since a real one's defects can outnumber so few carriers. At 600 K the coefficient can be tens of μV/K off, since the sums count no state over 18 kT from the Fermi level. At 300 K the gap is too wide for the sums to give them.", "The remaining notes are on the crystal's structure and ground state.", "At its size, the gap in r²SCAN is typically 20 to 40% too narrow, by our tests, and can be under half the real one."]}, "run_times": {"this_property": ["r²SCAN+SOC single point with band energies, 4 runs (4 atoms, 432 k-points): from 12 s (bands at 16 k-points) to 28 s (bands at 82 k-points) on 4 vCPUs (AMD EPYC), summing to 85 s.", "r²SCAN+SOC single point with band energies (4 atoms, 432 k-points, bands at 112 k-points): 8 s on 16 vCPUs (AMD EPYC).", "Gaussian-process model of a hybrid's correction to the bands, 3 runs: 1 s each on 4 vCPUs (AMD EPYC), summing to 3 s.", "HSE06+SOC single point with band energies, 2 runs (4 atoms, 108 k-points, light settings): 23 s (bands at 20 k-points) and 27 s (bands at 28 k-points) on 16 vCPUs (AMD EPYC).", "BoltzTraP2, band interpolation and Boltzmann transport (4 atoms, 4 bands, 252 irreducible k-points): 7 s on 4 vCPUs (AMD EPYC).", "BoltzTraP2, band interpolation and search for valleys (4 atoms, 4 bands, 252 irreducible k-points): 6 s on 4 vCPUs (AMD EPYC).", "Together these used 22 vCPU-minutes."]}}